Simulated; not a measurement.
{"formula": "MgRhIrSi", "space_group": "F-43m", "property": "Mössbauer parameters", "of": {"nucleus": "193Ir"}, "method": {"name": "r²SCAN", "program": "dft", "known_error": "In our tests its isomer shifts missed 7 measured ones by 0.12 mm/s on average, of a range of 2.5, but none was in an alloy."}, "notes": ["The parameters are for atoms at rest. They are calculated with harder PAW data than usual. Velocities are for the γ ray of 73 keV.", "The isomer shift is against Ir metal, from the density at the nucleus by a straight line that is fitted to the measured shifts of 7 sites. So few sites make the known error itself unsure, and five of them are complex ions, which we calculated in salts of our own choice.", "The values leave out spin–orbit coupling."], "structure": {"cell": {"a": 5.966}, "sites": [["Mg", "4a", 0, 0, 0], ["Rh", "4c", 0.25, 0.25, 0.25], ["Ir", "4d", 0.75, 0.75, 0.75], ["Si", "4b", 0.5, 0.5, 0.5]], "relaxed_in": "r²SCAN", "starting_structure": "a calculated one from the Alexandria database"}, "values": {"sites": {"Ir": {"isomer_shift_mm_per_s": -0.65, "quadrupole_splitting_mm_per_s": 0}}}, "ground_state": {"method": "r²SCAN", "program": "dft", "energy_above_hull_meV_per_atom": 38, "magnetic_order": "none"}, "notes_on_the_results": {"notes": ["By Löwdin's projections, Ir's d orbitals hold 8.37 electrons. These counts move charge from anions to cations, so they compare only between sites with like neighbours, and to about 0.03 electron."]}, "run_times": {"this_property": ["r²SCAN single point with electric field gradients, 2 runs (4 atoms, 800 eV cutoff): 31 s (19×19×19 k-mesh) and 62 s (27×27×27 k-mesh) on 4 vCPUs (AMD EPYC).", "r²SCAN single point (4 atoms, 16×16×16 k-mesh): 12 s on 4 vCPUs (AMD EPYC).", "Together these used 7.0 vCPU-minutes."]}}